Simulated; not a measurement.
{"formula": "Mg8AgSn2", "space_group": "C2/m", "property": "Bader charges", "method": {"name": "r²SCAN, with Bader's analysis of the density", "program": "our DFT code", "known_error": "In our tests on over 100 crystals, our DFT code's and VASP's mean charges of an element differed by 0.01 e in the median, and by about 0.3 e at most, in perchlorates, where our DFT code's match a calculation with all the electrons."}, "notes": ["Sites are numbered by element in the order of the structure's list, and are given only where an element's atoms differ by 0.05 e or more.", "A Bader charge is not an oxidation state: in a salt it's usually smaller, and in an alloy it also counts how the atoms share the space.", "Our own script averages the atoms' charges, and gives any maximum of the density on a bond between two like atoms of a non-metal or metalloid to those atoms.", "Electrons between the atoms, as in an electride, count as an atom's unless the density has a maximum there.", "The values leave out spin–orbit coupling."], "structure": {"cell": {"a": 16.163, "b": 4.728, "c": 6.971, "beta": 113.05}, "sites": [["Mg", "4i", 0.0903, 0, 0.4298], ["Mg", "4i", 0.1579, 0, 0.9291], ["Mg", "4i", 0.3182, 0, 0.7463], ["Mg", "4i", 0.4768, 0, 0.2007], ["Ag", "2a", 0, 0, 0], ["Sn", "4i", 0.3191, 0, 0.323]], "relaxed_in": "r²SCAN", "starting_structure": "a calculated one from the Alexandria database"}, "values": {"mean_charges_e": {"Mg": 1.32, "Ag": -4.23, "Sn": -3.16}, "charges_of_unlike_sites_e": {"Mg1": 1.25, "Mg2": 1.44, "Mg3": 1.2, "Mg4": 1.38}, "mean_basin_volumes_Å3": {"Mg": 9.6, "Ag": 56.8, "Sn": 55.7}}, "ground_state": {"method": "r²SCAN", "program": "our DFT code", "energy_above_hull_meV_per_atom": 93, "magnetic_order": "none"}, "run_times": {"this_property": ["Our DFT code, r²SCAN single point with Bader charges (11 atoms, 384 k-points): 17 s on 16 vCPUs (AMD EPYC)."]}}